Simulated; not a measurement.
{"formula": "Ni4ZnSb", "space_group": "C2/m", "property": "Mössbauer parameters", "of": {"nucleus": "121Sb"}, "method": {"name": "r²SCAN", "program": "dft", "known_error": "In our tests its isomer shifts missed 16 measured ones by 0.5 mm/s on average, and its quadrupole couplings missed 83 measured ones of various elements, three of them Sb's, by 10% in the median."}, "notes": ["The parameters are for atoms at rest. Velocities are for the γ ray of 37.13 keV. The coupling is eQVzz, for the ground level's tabulated quadrupole moment Q of −543 mb (Stone, IAEA, INDC(NDS)-0833, 2021).", "The isomer shift is against InSb, from the density at the nucleus by a straight line that is fitted to the measured shifts of 16 sites. In our tests that line put InSb itself at +0.47 mm/s, and not at zero. How well it ranks similar crystals hasn't been tested.", "Spin–orbit coupling is left out, which can move the gradients at and beside Sb. In our tests it moved some heavy elements' by next to nothing, and Bi's in Bi₂Se₃ by over half."], "structure": {"cell": {"a": 4.409, "b": 7.856, "c": 4.399, "beta": 102.99}, "sites": [["Ni", "4g", 0, 0.33, 0], ["Ni", "4h", 0, 0.1658, 0.5], ["Zn", "2a", 0, 0, 0], ["Sb", "2d", 0, 0.5, 0.5]], "relaxed_in": "r²SCAN", "starting_structure": "a calculated one from the Alexandria database"}, "values": {"sites": {"Sb": {"isomer_shift_mm_per_s": 3.32, "quadrupole_coupling_mm_per_s": -3.56, "Vzz_1e21_V_per_m2": 8.12, "asymmetry": 0.01, "Vzz_axis": "towards a neighbouring Zn"}}}, "ground_state": {"method": "r²SCAN", "program": "dft", "energy_above_hull_meV_per_atom": 112, "magnetic_order": "none"}, "notes_on_the_results": {"notes": ["By Löwdin's projections, Sb's valence shell holds 1.58 s and 3.81 p electrons, of which the p orbital along the axis of Vzz holds 1.26 electrons, and the two across it 1.27 each on average. These counts move charge from anions to cations, so they compare only between sites with like neighbours, and to about 0.03 electron. In our tests an imbalance of under 0.2 electron followed the gradient poorly. In a few test crystals an s electron was worth about −19 mm/s of shift, and a p electron +1."]}, "run_times": {"this_property": ["r²SCAN single point with electric field gradients, 2 runs (6 atoms): 39 s (2,400 k-points) and 77 s (5,400 k-points) on 16 vCPUs (Intel Xeon).", "r²SCAN single point (6 atoms, 1,215 k-points): 61 s on 4 vCPUs (Intel Xeon).", "Together these used 35 vCPU-minutes."]}}